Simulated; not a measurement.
{"formula": "Sm3Au3Bi4", "space_group": "I-43d", "property": "point defect", "of": {"defect": "Pr on Sm's site"}, "method": {"name": "HSE06 supercell at one k-point, with the atoms held where r²SCAN+rVV10 left them after a search in PBEsol, and corrected for its size, with the 4f electrons of Pr held in the core, as many as Pr³⁺ has", "program": "VASP 6.6.1, with our DFT code for the band gap and the permittivities, and pydefect 0.10.1 for the correction", "known_error": "This sort of defect wasn't checked systematically, but donors' levels deeper than 0.1 eV were 0.3 eV from measured ones on average, and anion vacancies' 0.5 eV; any level at which the 4f shell of Pr gains or loses an electron is missing, and so is any charge that needs one."}, "notes": ["Charges from +2 to −2 were calculated, in a supercell of 60 atoms whose images lie 10.1 Å apart. There, at one mean-value k-point, away from Γ, VASP relaxed 15 defect structures with PBEsol, and then, with r²SCAN+rVV10, the best at each charge that the defect held. A relaxation stops, often at its first step in the second functional, once it is predicted to gain under 4 meV more in the first or 8 meV in the second, and that gain is counted. One that runs out of steps may have up to 50 meV left. The size correction (after Kumagai and Oba) uses a static permittivity of 36.", "The 4f electrons of Pr are held in the core, so any band edge, level or trapping that they would bring is left out.", "An electron that might trap itself beside it wasn't sought. Only the nearest neighbours are listed, so longer bonds may be left out.", "The remaining notes are on the crystal's structure and ground state.", "Sm is calculated as trivalent, with its 4f electrons held in the core, so their moment and levels are left out. Its PAW file is pslibrary's, regenerated with an added f projector that was set by agreement with VASP.", "Sm's empty 4f level may really lie below the conduction band, and narrow the gap.", "Without spin–orbit coupling, the gap in r²SCAN+rVV10 of a compound of Pb, Bi or Po can be far wider than the real one, as it is in PbTe and Bi₂Te₃."], "caution": "The crystal's structure or ground state is in some doubt; see the notes after the results.", "values": {"host_band_gap_eV": 0.77, "stable_charges": [0], "transition_levels": []}, "structure": {"cell": {"a": 10.136}, "sites": [["Sm", "12a", 0.375, 0, 0.25], ["Au", "12b", 0.875, 0, 0.25], ["Bi", "16c", 0.0896, 0.0896, 0.0896]], "relaxed_in": "r²SCAN+rVV10", "starting_structure": "a calculated one from the Materials Project"}, "ground_state": {"method": "r²SCAN+rVV10", "program": "our DFT code", "energy_above_hull_meV_per_atom": 0, "magnetic_order_without_4f_moments": "none"}, "notes_on_the_results": {"notes": ["VASP then ran HSE06 on one of the defect's structures and on the perfect cell, with the atoms held. Those are the states that were stable in r²SCAN or might become so, and the hybrid hasn't tested any other charge. The valence-band top is the perfect cell's highest level, moved by r²SCAN's step from its k-point to the true top, and the gap of 0.8 eV is HSE06's by our DFT code. Spin–orbit coupling is left out, and may narrow that gap by up to about 1 eV. The 4f electrons of Sm are held in the core, so any band edge, level or trapping that they would bring is left out.", "The defect is neutral at every Fermi level, with no level found in the gap. No positive state was found to be stable in the gap. No negative state was found to be stable in the gap.", "Counting from the valence-band top, the study from r²SCAN+rVV10's energies, in the same gap, has no level in the gap.", "At a charge of 0, it has 4 Au at 3.14 Å and 8 Bi at 3.42 to 3.61 Å, where Sm had 4 Au at 3.10 Å and 8 Bi at 3.44 to 3.58 Å.", "The remaining notes are on the crystal's structure and ground state.", "A further run in VASP shows that spin–orbit coupling may open, close or invert a gap in the ground state."]}, "run_times": {"this_property": ["Our DFT code, r²SCAN single point, 2 runs (20 atoms): 16 s (3×3×3 k-mesh) and 39 s (5×5×5 k-mesh) on 4 vCPUs (Intel Xeon).", "Our DFT code, r²SCAN single point with band energies, 2 runs (20 atoms, 4×4×4 k-mesh): 16 s (bands at 20 k-points) and 30 s (bands at 19 k-points) on 16 vCPUs (Intel Xeon).", "Our DFT code, r²SCAN single point with band energies (20 atoms, 32 k-points, bands at 4 k-points): 34 s on 4 vCPUs (Intel Xeon).", "Our DFT code, HSE06 single point with band energies (20 atoms, 3×3×3 k-mesh, bands at 1 k-point): 1.7 min on 16 vCPUs (AMD EPYC).", "Our DFT code, r²SCAN DFPT Γ-point phonons, permittivity and Born charges with their ground state (20 atoms, 5×5×5 k-mesh, 10×10×10 k-mesh for the field's response in a reduced basis): 19 min on 32 vCPUs (Intel Xeon).", "pydefect, finite-size charge corrections, 12 runs: 3 s each on 4 vCPUs (AMD EPYC), summing to 36 s.", "Its runs, timed or not, include those on the perfect crystal, and the semilocal search for the defect's structures."]}}